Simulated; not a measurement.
{"formula": "Gd4NCl5", "space_group": "C2/m", "property": "band gap", "method": {"name": "HSE06, without phonons or spin–orbit coupling", "program": "dft", "known_error": "In our tests on 27 semiconductors to which it gave under 1 eV, HSE06 missed the measured gap by 0.2 eV on average."}, "notes": ["Whether the gap is direct is judged in the zone of the magnetic cell, which is twice as large as the crystal's primitive cell and folds its bands.", "HSE06 with spin–orbit coupling isn't set up here for magnets.", "The remaining notes are on the crystal's structure and ground state.", "r²SCAN can choose the wrong magnetic order, or give one to a crystal that really has none."], "caution": "The crystal's structure or ground state is in some doubt; see the notes after the results.", "values": {"band_gap_eV": 0.22, "gap_type": "indirect", "least_direct_gap_eV": 0.48, "band_gap_with_spin_orbit_eV": null}, "structure": {"cell": {"a": 16.868, "b": 3.704, "c": 7.747, "beta": 104.38}, "sites": [["Gd", "4i", 0.1445, 0, 0.0822], ["Gd", "4i", 0.4986, 0, 0.2094], ["N", "2a", 0, 0, 0], ["Cl", "2c", 0, 0, 0.5], ["Cl", "4i", 0.3278, 0, 0.169], ["Cl", "4i", 0.3353, 0, 0.6484]], "relaxed_in": "r²SCAN", "starting_structure": "a calculated one from the Open Quantum Materials Database"}, "ground_state": {"method": "r²SCAN", "program": "dft", "energy_above_hull_meV_per_atom": 32, "band_gap_eV": 0.17, "magnetic_order": "antiferromagnetic"}, "notes_on_the_results": {"notes": ["The remaining notes are on the crystal's structure and ground state.", "In its magnetic order, a distortion strains the crystal by up to 0.4% and shifts atoms by up to 0.04 Å, which is averaged out in the structure that is given."]}, "run_times": {"this_property": ["HSE06 single point with band energies, 3 runs (20 atoms, 18 k-points, bands at 7 k-points, spin-polarised): 95 s to 5.0 min each on 16 vCPUs, summing to 9.4 min.", "PBEsol+U single point, 2 runs (20 atoms, 8 k-points, spin-polarised): 32 to 37 s each on 4 vCPUs (Intel Xeon).", "PBEsol+U search for the lowest filling of the orbitals (20 atoms, 8 k-points, spin-polarised, light settings): 3.9 min on 4 vCPUs (Intel Xeon).", "Together these used 2.8 vCPU-hours."]}}